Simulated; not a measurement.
{"formula": "Cu15Al4Ge", "space_group": "P4/mmm", "property": "Bader charges", "method": {"name": "r²SCAN, with Bader's analysis of the density", "program": "our DFT code", "known_error": "In our tests on over 100 crystals, our DFT code's and VASP's mean charges of an element differed by 0.01 e in the median, and by about 0.3 e at most, in perchlorates, where our DFT code's match a calculation with all the electrons."}, "notes": ["Sites are numbered by element in the order of the structure's list, and are given only where an element's atoms differ by 0.05 e or more.", "A Bader charge is not an oxidation state: in a salt it's usually smaller, and in an alloy it also counts how the atoms share the space.", "Our own script averages the atoms' charges, and gives any maximum of the density on a bond between two like atoms of a non-metal or metalloid to those atoms.", "Electrons between the atoms, as in an electride, count as an atom's unless the density has a maximum there."], "values": {"mean_charges_e": {"Cu": -0.42, "Al": 1.61, "Ge": -0.13}, "charges_of_unlike_sites_e": {"Cu1": 0.02, "Cu2": -0.55, "Cu3": -0.51, "Cu4": -0.52, "Cu5": -0.25, "Cu6": -0.54}, "mean_basin_volumes_Å3": {"Cu": 13.3, "Al": 7.2, "Ge": 14.8}}, "structure": {"cell": {"a": 3.65, "c": 18.201}, "sites": [["Cu", "1a", 0, 0, 0], ["Cu", "2e", 0, 0.5, 0.5], ["Cu", "2g", 0, 0, 0.2003], ["Cu", "2g", 0, 0, 0.4002], ["Cu", "4i", 0, 0.5, 0.1009], ["Cu", "4i", 0, 0.5, 0.3006], ["Al", "2h", 0.5, 0.5, 0.2012], ["Al", "2h", 0.5, 0.5, 0.4005], ["Ge", "1c", 0.5, 0.5, 0]], "relaxed_in": "r²SCAN", "starting_structure": "a calculated one from the Alexandria database"}, "ground_state": {"method": "r²SCAN", "program": "our DFT code", "energy_above_hull_meV_per_atom": 18, "magnetic_order": "none"}, "run_times": {"this_property": ["Our DFT code, r²SCAN single point with Bader charges (20 atoms, 900 k-points): 67 s on 16 vCPUs (Intel Xeon)."]}}